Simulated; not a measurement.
{"formula": "AgCoO2", "space_group": "P6_3/mmc", "property": "electric field gradients and quadrupole couplings", "method": {"name": "r²SCAN+U (U = 2.3 eV on Co)", "program": "dft", "known_error": "In our tests on 74 crystals, none a known magnet or with a U, 83 quadrupole couplings lay typically 10% from the measured ones, but small ones can be far off, and in four salts with nearly degenerate d orbitals Fe's Mössbauer splittings were mostly 1.6 to 3 times too large."}, "notes": ["The gradients are for atoms at rest. Vzz is the tensor's principal value of largest size. A coupling is the size of eQVzz/h, for the isotope's tabulated quadrupole moment Q (Stone, IAEA, INDC(NDS)-0833, 2021). A site's number counts its element's sites in the structure's order.", "The remaining notes are on the crystal's structure and ground state.", "r²SCAN+U puts Cu's and Ag's filled d levels too high, so such a compound's gap is typically 0.8 to 1.5 eV too narrow, and can close."], "values": {"sites": {"Ag1": {"Vzz_1e21_V_per_m2": -16.3, "asymmetry": 0.0}, "Ag2": {"Vzz_1e21_V_per_m2": -16.3, "asymmetry": 0.0}, "Co": {"Vzz_1e21_V_per_m2": -0.23, "asymmetry": 0.0, "Vzz_axis": "along c", "isotope": "59Co", "quadrupole_coupling_size_MHz": 2.35, "highest_NQR_line_MHz": 0.503}, "O1": {"Vzz_1e21_V_per_m2": 2.39, "asymmetry": 0.0, "isotope": "17O", "quadrupole_coupling_size_MHz": 1.48, "highest_NQR_line_MHz": 0.444}, "O2": {"Vzz_1e21_V_per_m2": 2.4, "asymmetry": 0.0, "isotope": "17O", "quadrupole_coupling_size_MHz": 1.48, "highest_NQR_line_MHz": 0.445}}}, "structure": {"cell": {"a": 2.867, "c": 24.508}, "sites": [["Ag", "2a", 0, 0, 0], ["Ag", "2c", "1/3", "2/3", 0.25], ["Co", "4f", "1/3", "2/3", 0.625], ["O", "4e", 0, 0, 0.0858], ["O", "4f", "1/3", "2/3", 0.1642]], "relaxed_in": "r²SCAN+U (U = 2.3 eV on Co)", "starting_structure": "a calculated one from the Materials Project"}, "ground_state": {"method": "r²SCAN+U", "program": "dft", "energy_above_hull_meV_per_atom": 0, "magnetic_order": "none"}, "notes_on_the_results": {"notes": ["By Löwdin's projections, Co's d orbitals hold 7.27 electrons, and dxy + dx²−y² − (dxz + dyz)/2 − dz² is −0.12, with z along the axis of Vzz. These counts move charge from anions to cations, so they compare only between sites with like neighbours, and to about 0.03 electron. A positive imbalance makes Vzz more positive, but uneven p orbitals, which aren't counted, often outweigh it."]}, "run_times": {"this_property": ["r²SCAN+U single point with electric field gradients (16 atoms, 338 k-points): 26 s on 4 vCPUs (AMD EPYC).", "r²SCAN+U single point (16 atoms, 338 k-points): 38 s on 4 vCPUs (AMD EPYC).", "Together these used 4.3 vCPU-minutes."]}}